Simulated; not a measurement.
{"material": "amorphous SiO₂/largely crystalline HfO₂ with an oxide layer of U", "family": "dipole layers between amorphous silica and largely crystalline hafnia", "design": {"dopant": "U", "codopant": null, "share": 50}, "added_cations_1e14_per_cm2": {"U": 7.26}, "method": "Learned potentials made this structure. NEP89 quenched the two films, and PET-MAD relaxed them, and then, with every mass set to 25 u, melted the middle of the stack at 5000 K, held it at 3200 K for 4.5 ps, cooled it to 1400 K in 9 ps and then to 100 K, and relaxed it. r²SCAN at 500 eV (PAW, Γ point, dipole correction) then relaxed it for up to 12 steps, towards 0.12 eV/Å. Atoms tagged 0 stayed where the potentials put them, and those tagged 2 moved as one body. The undoped stacks' and crystalline oxides' values were calculated beforehand in the DFT code, with the same PAW files. A threshold shift is the vacuum step of a blank, which is the same stack with a layer of HfO₂, less this stack's.", "check_against_measurements": "This method missed its check: for six elements, differences between mean shifts were 0.32 V off, where 0.25 was allowed and predicting no change gives 0.44. That supports a large change's direction, and not its size. The other quantities are unchecked. No measured shift was compared for U.", "limits": "There is no silicon channel, gate metal or fixed charge, and the layer was put at the interface by hand. The potentials have no explicit long-range electrostatics. PET-MAD's energies favour large dipoles more than r²SCAN's do, so it probably exaggerates differences between layers. The slab's free faces can set its gap. The melt's height is fixed by an assumed volume for each oxide, which the added thickness mostly repeats.", "note": "This is one small glass. Its step scatters from glass to glass by 0.6 to 1.2 V, depending on the layer, so only the mean of many is a prediction. A state's shares are as the DFT code divides it among the atoms, and another division would give other shares.", "zero_of_the_shifts": "The blank only adds HfO₂ to HfO₂, which should shift nothing, yet its vacuum step lies 0.26 ± 0.05 V from that of the stack with no layer, for an unknown cause. So the zero of these shifts is unsure by about that much, and those from the blank were mostly more negative than the measured ones.", "threshold_shift_of_all_cells_V": {"mean": -0.264, "standard_error": 0.067, "cells": 119, "mean_from_the_stack_with_no_layer": -0.005}, "r2SCAN": {"vacuum_step_hafnia_less_silica_eV": -1.33, "slab_gap_eV": 1.406, "highest_filled_state_shares": {"Si": 0.0, "O": 0.9, "Hf": 0.05, "U": 0.05}, "lowest_empty_state_shares": {"Si": 0.0, "O": 0.11, "Hf": 0.0, "U": 0.89}, "threshold_shift_V": -0.692, "largest_force_left_eV_per_angstrom": 0.284, "dopants": {"U": {"effective_coordination_number": 4.42, "oxygen_bond_angstrom": 2.018, "share_of_its_oxygens_on_Si": 0.21, "share_of_its_oxygens_on_Hf": 0.45}}, "Si_O_Si_bridges": 39, "oxygens_on_one_Si": 18, "O_O_bonds": 0}, "structure_from_the_learned_potentials": {"cell_angstrom": [10.5, 10.5, 31.0], "elements": "Si O Si O Si O Si Si O O O Si O Si O O O Si O O O O Si O Si O O O O Si O O O O O O Si Si Si Si Si O O O O O Si O O O O O O O O O Si O O O Si Si O O O Si O Si O O Si Si O O Hf Hf O O Hf O Hf O O O O Hf Hf O Hf O Hf O O Hf O O O O O Hf O Hf O O O O Hf O O O O Hf O O Hf O O Hf Hf O O Hf O Hf Hf O Hf O O O Hf O O O Hf O O O O O O Hf Hf O U O O O U O O O O O O O O U O O O O O U O O U O O U U O O O O U", "tags": "01010000111111011111110110011001001011101000011110000010000101001101001012122112212112211222111221112121111122121111221112221212122122122212122211111111111111111111111111111111", "positions_angstrom": [[3.743, 9.258, 7.379], [5.379, 3.561, 10.955], [0.996, 9.025, 6.537], [3.656, 1.577, 10.936], [5.669, 6.847, 7.545], [3.729, 0.395, 7.592], [1.188, 6.043, 6.218], [9.689, 3.949, 5.987], [1.382, 8.324, 10.673], [1.884, 4.98, 11.961], [7.974, 0.402, 19.966], [8.713, 1.31, 9.45], [5.808, 10.398, 18.429], [5.431, 9.593, 17.093], [6.398, 7.084, 8.97], [1.337, 2.195, 20.707], [5.503, 6.521, 15.054], [6.353, 0.727, 19.718], [0.31, 4.499, 9.962], [9.305, 1.844, 13.023], [1.246, 7.821, 13.286], [1.208, 2.428, 11.226], [3.985, 4.706, 6.339], [7.274, 3.761, 12.735], [2.128, 1.043, 11.062], [5.349, 4.508, 5.414], [6.988, 3.467, 7.247], [8.814, 2.607, 10.405], [8.56, 10.205, 15.364], [10.188, 5.199, 8.652], [9.614, 4.097, 7.614], [0.51, 10.324, 14.364], [8.946, 6.193, 8.937], [3.477, 3.138, 6.578], [3.94, 6.893, 19.756], [4.702, 2.614, 8.66], [6.272, 4.595, 11.791], [8.493, 9.365, 11.46], [4.203, 2.889, 10.138], [4.295, 1.884, 7.275], [1.632, 3.991, 10.759], [2.595, 9.152, 6.23], [4.532, 5.652, 7.59], [8.241, 4.316, 5.281], [0.747, 9.041, 8.148], [2.939, 3.876, 9.854], [0.989, 8.937, 12.14], [8.046, 7.97, 10.772], [8.661, 7.759, 14.489], [8.18, 1.117, 6.243], [0.695, 7.567, 5.871], [9.844, 1.242, 8.252], [0.072, 10.287, 6.049], [0.232, 5.026, 5.4], [1.805, 0.254, 9.69], [2.716, 5.594, 5.814], [6.854, 4.629, 6.096], [5.634, 1.477, 6.463], [7.288, 1.22, 8.654], [8.803, 10.446, 10.31], [9.772, 1.103, 6.601], [4.697, 5.462, 14.135], [5.046, 8.304, 7.042], [3.22, 8.6, 8.772], [7.217, 5.451, 10.795], [7.684, 6.686, 9.868], [6.85, 6.189, 6.606], [1.793, 9.16, 9.357], [0.929, 5.877, 7.829], [10.278, 2.436, 5.803], [8.782, 4.851, 20.188], [7.044, 1.832, 7.158], [7.855, 4.566, 17.539], [3.033, 3.045, 23.706], [3.805, 9.904, 21.512], [1.785, 6.537, 25.292], [5.888, 4.792, 25.716], [9.636, 5.436, 12.295], [2.07, 10.053, 18.167], [0.638, 4.788, 25.719], [1.785, 3.04, 25.292], [3.976, 1.323, 22.108], [8.283, 3.039, 23.707], [9.641, 1.349, 18.12], [4.514, 8.134, 22.166], [9.696, 8.288, 24.188], [7.035, 3.04, 25.293], [0.386, 3.881, 13.908], [10.086, 1.435, 20.236], [0.64, 8.288, 25.713], [4.447, 8.292, 24.188], [5.562, 10.041, 23.903], [9.628, 8.56, 21.943], [1.285, 5.773, 13.702], [3.171, 0.689, 15.67], [0.64, 1.29, 25.715], [8.282, 6.543, 23.706], [3.138, 5.754, 14.306], [7.444, 9.907, 12.583], [3.044, 2.96, 21.28], [3.081, 4.793, 25.664], [6.898, 6.075, 21.934], [0.311, 6.536, 23.903], [8.85, 5.159, 21.787], [3.665, 3.68, 19.439], [7.105, 5.007, 20.069], [3.883, 6.816, 17.89], [0.609, 6.475, 15.551], [0.313, 3.04, 23.902], [3.031, 10.039, 23.705], [9.634, 5.958, 19.305], [9.698, 4.788, 24.189], [2.499, 4.676, 21.873], [5.264, 5.556, 12.621], [7.856, 9.764, 21.682], [9.408, 0.932, 21.994], [8.332, 1.293, 25.664], [1.784, 10.038, 25.29], [0.379, 6.077, 17.55], [0.427, 9.989, 19.61], [2.641, 2.019, 13.507], [9.698, 1.29, 24.189], [5.889, 1.29, 25.718], [7.033, 6.541, 25.291], [5.729, 3.727, 18.715], [3.082, 8.29, 25.663], [3.216, 6.504, 21.572], [3.081, 1.292, 25.658], [2.14, 8.549, 21.46], [8.329, 4.791, 25.661], [4.447, 4.791, 24.189], [5.421, 5.602, 17.682], [8.332, 8.29, 25.664], [8.281, 10.042, 23.707], [2.443, 3.367, 17.749], [5.561, 3.04, 23.904], [3.032, 6.54, 23.706], [5.89, 8.293, 25.715], [0.317, 4.042, 17.55], [0.309, 10.039, 23.903], [7.016, 2.253, 18.062], [4.449, 1.29, 24.187], [7.035, 10.04, 25.294], [5.561, 6.542, 23.901], [9.346, 3.611, 12.295], [1.132, 6.352, 20.936], [7.195, 7.886, 21.365], [5.904, 10.283, 21.046], [1.04, 1.82, 14.507], [1.885, 1.462, 17.956], [4.488, 2.897, 17.213], [3.282, 10.183, 19.667], [6.401, 8.215, 17.018], [1.415, 7.688, 18.548], [0.84, 9.246, 16.587], [1.793, 10.395, 12.176], [10.146, 1.975, 15.703], [7.334, 0.724, 14.26], [2.401, 3.16, 15.743], [9.201, 3.315, 19.778], [4.993, 5.264, 21.976], [2.426, 5.504, 17.54], [9.178, 7.277, 16.991], [4.285, 2.115, 15.213], [3.914, 8.898, 17.297], [7.444, 2.217, 15.462], [0.443, 8.009, 20.418], [5.686, 0.002, 15.79], [9.894, 9.149, 12.234], [10.123, 8.591, 15.283], [8.82, 2.904, 17.448], [7.988, 5.288, 15.162], [5.636, 1.434, 13.563], [4.984, 3.903, 14.645], [5.726, 2.179, 20.065], [7.272, 6.57, 16.195]]}, "structure_after_r2SCAN": {"cell_angstrom": [10.5, 10.5, 31.0], "elements": "Si O Si O Si O Si Si O O O Si O Si O O O Si O O O O Si O Si O O O O Si O O O O O O Si Si Si Si Si O O O O O Si O O O O O O O O O Si O O O Si Si O O O Si O Si O O Si Si O O Hf Hf O O Hf O Hf O O O O Hf Hf O Hf O Hf O O Hf O O O O O Hf O Hf O O O O Hf O O O O Hf O O Hf O O Hf Hf O O Hf O Hf Hf O Hf O O O Hf O O O Hf O O O O O O Hf Hf O U O O O U O O O O O O O O U O O O O O U O O U O O U U O O O O U", "tags": "01010000111111011111110110011001001011101000011110000010000101001101001012122112212112211222111221112121111122121111221112221212122122122212122211111111111111111111111111111111", "positions_angstrom": [[3.743, 9.258, 7.379], [5.24, 3.693, 11.032], [0.996, 9.025, 6.537], [3.668, 1.575, 10.924], [5.669, 6.847, 7.545], [3.729, 0.395, 7.592], [1.188, 6.043, 6.218], [9.689, 3.949, 5.987], [1.413, 8.329, 10.701], [1.904, 4.971, 11.91], [8.2, -0.014, 20.028], [8.716, 1.242, 9.446], [6.052, 10.254, 18.453], [5.639, 9.374, 17.172], [6.398, 7.084, 8.97], [1.414, 1.86, 20.922], [5.336, 6.392, 15.508], [6.593, 0.348, 19.846], [0.276, 4.475, 9.967], [9.348, 1.657, 13.139], [1.252, 7.723, 13.296], [1.23, 2.414, 11.284], [3.985, 4.706, 6.339], [7.337, 3.604, 12.628], [2.151, 1.026, 11.078], [5.349, 4.508, 5.414], [6.988, 3.467, 7.247], [8.896, 2.484, 10.466], [8.741, 9.988, 15.479], [10.188, 5.199, 8.652], [9.614, 4.097, 7.614], [0.669, 10.148, 14.473], [8.946, 6.193, 8.937], [3.477, 3.138, 6.578], [4.135, 6.52, 19.684], [4.702, 2.614, 8.66], [6.304, 4.58, 11.858], [8.527, 9.303, 11.467], [4.188, 2.91, 10.133], [4.295, 1.884, 7.275], [1.615, 3.974, 10.726], [2.595, 9.152, 6.23], [4.532, 5.652, 7.59], [8.241, 4.316, 5.281], [0.747, 9.041, 8.148], [2.879, 3.815, 9.779], [1.019, 8.898, 12.186], [8.073, 7.906, 10.812], [8.736, 7.526, 14.663], [8.18, 1.117, 6.243], [0.695, 7.567, 5.871], [9.844, 1.242, 8.252], [0.072, 10.287, 6.049], [0.232, 5.026, 5.4], [1.795, 0.241, 9.718], [2.716, 5.594, 5.814], [6.854, 4.629, 6.096], [5.634, 1.477, 6.463], [7.288, 1.22, 8.654], [8.773, 10.361, 10.283], [9.772, 1.103, 6.601], [4.79, 5.354, 14.364], [5.046, 8.304, 7.042], [3.22, 8.6, 8.772], [7.188, 5.438, 10.811], [7.676, 6.656, 9.874], [6.85, 6.189, 6.606], [1.794, 9.15, 9.364], [0.929, 5.877, 7.829], [10.278, 2.436, 5.803], [9.071, 4.573, 20.322], [7.044, 1.832, 7.158], [9.101, 4.754, 17.019], [3.225, 2.696, 23.799], [3.996, 9.578, 21.601], [1.976, 6.188, 25.385], [6.079, 4.443, 25.809], [9.641, 5.249, 12.429], [2.241, 9.818, 18.295], [0.83, 4.439, 25.812], [1.977, 2.691, 25.385], [4.198, 1.001, 22.178], [8.474, 2.69, 23.799], [9.641, 1.122, 18.167], [4.701, 7.802, 22.238], [9.888, 7.938, 24.281], [7.226, 2.691, 25.386], [0.556, 3.685, 13.9], [10.222, 1.094, 20.3], [0.832, 7.939, 25.805], [4.639, 7.943, 24.281], [5.753, 9.692, 23.996], [9.846, 8.201, 22.021], [1.364, 5.639, 13.701], [3.3, 0.496, 15.642], [0.832, 0.941, 25.808], [8.473, 6.194, 23.798], [3.203, 5.564, 14.278], [7.499, 9.824, 12.63], [3.088, 2.608, 21.545], [3.272, 4.444, 25.757], [7.157, 5.768, 22.07], [0.502, 6.187, 23.996], [9.14, 4.829, 21.919], [3.807, 3.319, 19.711], [7.404, 4.742, 20.186], [4.259, 6.53, 17.786], [0.732, 6.26, 15.598], [0.504, 2.691, 23.995], [3.223, 9.69, 23.797], [9.832, 5.753, 19.448], [9.889, 4.439, 24.282], [2.767, 4.399, 22.074], [5.523, 5.529, 12.924], [8.088, 9.425, 21.797], [9.562, 0.586, 22.068], [8.523, 0.944, 25.757], [1.975, 9.689, 25.382], [0.52, 5.774, 17.562], [0.623, 9.727, 19.676], [2.945, 1.95, 13.571], [9.889, 0.941, 24.281], [6.081, 0.941, 25.81], [7.225, 6.192, 25.384], [5.839, 3.627, 19.106], [3.274, 7.941, 25.756], [3.489, 6.179, 21.572], [3.273, 0.943, 25.75], [2.325, 8.216, 21.471], [8.52, 4.442, 25.754], [4.639, 4.442, 24.282], [5.894, 5.36, 17.854], [8.524, 7.942, 25.757], [8.473, 9.692, 23.8], [2.712, 3.126, 17.943], [5.753, 2.691, 23.997], [3.224, 6.191, 23.798], [6.082, 7.944, 25.808], [0.728, 3.744, 17.878], [0.5, 9.69, 23.995], [7.369, 2.943, 17.976], [4.641, 0.941, 24.28], [7.227, 9.691, 25.386], [5.752, 6.193, 23.994], [9.412, 3.42, 12.37], [1.445, 5.996, 20.91], [7.404, 7.563, 21.492], [6.1, 9.946, 21.138], [1.353, 1.624, 14.53], [2.096, 1.218, 18.104], [4.724, 2.702, 17.404], [3.502, 9.901, 19.762], [6.637, 8.033, 17.131], [1.455, 7.391, 18.619], [1.085, 9.009, 16.676], [1.806, 10.399, 12.23], [10.496, 1.82, 15.789], [7.53, 0.539, 14.347], [2.61, 2.894, 15.891], [9.476, 3.068, 19.838], [5.279, 4.975, 21.929], [2.736, 5.281, 17.523], [9.374, 7.285, 17.075], [4.518, 1.94, 15.387], [4.147, 8.673, 17.39], [7.691, 1.996, 15.56], [0.624, 7.643, 20.472], [5.868, -0.191, 15.873], [9.93, 9.144, 12.252], [10.278, 8.423, 15.414], [9.24, 2.806, 17.437], [7.629, 5.118, 14.992], [5.799, 1.338, 13.757], [5.08, 3.792, 14.83], [6.215, 1.887, 20.043], [7.482, 6.376, 16.26]]}, "run_times": ["melt and quench of 2 cells with the learned potential PET-MAD, 64 runs (176 atoms): 2,322 to 5,152 s each on 4 vCPUs (AMD EPYC, Intel Xeon).", "r²SCAN relaxation, 127 runs (176 atoms): 468 to 9,899 s each on 16 vCPUs (AMD EPYC, Intel Xeon).", "HSE06 single point, 4 runs (176 atoms): 691 to 1,403 s each on 16 vCPUs (AMD EPYC, Intel Xeon)."]}